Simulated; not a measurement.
{"material": "amorphous GeO₂", "defect": "Co in place of Ge", "method": "These results are calculated by density functional theory, in the hybrid HSE06 unless a key names another functional. The film is modelled by 6 periodic cells, with no surface, which were chosen from 11 for a low energy and a wide gap. First the learned potential PET-MAD-S 1.6 quenched them from the melt at about 60 K/ps, with springs to keep hot anions from pairing. r²SCAN then aged each by keeping whichever of over 100 local disturbances lowered it, and r²SCAN+rVV10 relaxed it to zero stress. Plain r²SCAN then relaxed its atoms once more. Each site is a random Ge atom of a cell. The film only relaxes about the defect, and isn't melted or annealed with it, so an impurity that was there during growth may be bonded otherwise. Our plane-wave PAW DFT code relaxed each charge at fixed volume and spin, first in r²SCAN (500 eV) from distorted starts and from the neighbouring charges' structures, and then in HSE06 (450 eV) from the best of those, at the k-point (¼, ¼, ¼), with Γ too for the band edges. Spin–orbit coupling and zero-point motion are left out. Charged cells have Kumagai and Oba's correction, and vertical levels that of Gake et al., both in our own code, with the film's dielectric constants from perturbation theory in r²SCAN, at Γ in one to three of its cells.", "known_error": "In our tests, mostly on vacancies, H and main-group guests in oxides and nitrides, a site's thermodynamic level in HSE06 moved by 0.05 eV in VASP at the same structures (root mean square), by 0.2 in a cell four times as large, and by 0.2 with 60% more starts, which moved a mean of six sites by 0.1. Most hardly moved, and a few by 1 eV or more. Those starts moved HSE06's vertical levels by 0.4 eV, and formation energies in both HSE06 and r²SCAN by 0.2, apart from two sites in Si₃N₄. Where we compared them, HSE06's gaps of such cells lay from about 1.5 eV under measured ones (SiO₂ and AlN) to about 1 over (Nb₂O₅), so whether a level near an edge is in a real film's gap isn't settled.", "check_against_measurements": "In HSE06, eleven vertical levels in amorphous oxides were 0.9 eV from measured absorption, photoemission and detrapping energies (root mean square), which misses our bar of 0.6, though an absorption also has the attraction that these leave out. The error in a change was 1.2 eV, against 2.1 for predicting none. HSE06's thermodynamic levels in two silicate glasses failed against redox potentials in melts: under 80% of pairs were in order, and changes were worse than predicting none. A melt compensates each charge and these cells don't, and the errors follow the defect's charge, by about 1 eV for each unit.", "definitions": "A level is the Fermi level at which two relaxed charges are equal in energy, whatever barrier lies between them. A vertical level keeps the atoms of its first charge, and has no attraction between electron and hole. Each method's edges are its own highest filled and lowest empty levels of the same cell with nothing added. They can be tail states, and they and the film's own traps can lie on the miscoordinated atoms that a fast quench leaves. U is the level at which a charge gains an electron less that at which it loses one. It is given only at sites where every carrier is on or beside the defect, and the spin on the Co changes in both steps with no bond between anions made or broken, so its mean needn't be the difference of the mean levels. A carrier counts as spread if under about half of it lies in a sphere of 15 atoms' volume. So small a cell can't hold a shallow, hydrogen-like state. A state with no unpaired electron is spin-restricted. Each method has its own state of each charge, which is the lowest that it found, except that one with a spread carrier has to be 0.7 eV lower to count, and one with a carrier trapped elsewhere 0.5 eV. Charges that weren't tried can be lower, as the film itself can trap further carriers. A bond is any contact within 0.45 Å of the covalent radii's sum that no third atom bridges at over 80°. Formation energies have the Fermi level at the method's own valence edge, and exchange atoms with fcc Co and Ge. They leave out what the glass itself gained, where undoing the defect shows a gain. If the Co held all the change, its formal valence would be the charge plus 4. An atom's spin or share is that in its Voronoi cell.", "charges_tried": ["+1", "0", "−1", "−2"], "charges_left_out_as_too_large_for_the_cell": ["−3"], "site": "2 of 6", "place_angstrom": [9.53, 8.63, 2.75], "bonds_of_the_Ge_that_was_there_in_r2scan": "O at 1.74, O at 1.74, O at 1.75, O at 1.75 Å", "the_host_cells_atoms_by_number_of_bonds_in_r2scan": {"Ge": {"4": 36}, "O": {"2": 72}}, "structure_before_relaxing_made_from_the_r2scan_host": {"lattice_angstrom": [[11.994, -0.055, -0.457], [-0.064, 13.009, -0.021], [-0.457, 0.013, 11.754]], "positions_angstrom": {"Ge1": [7.3, 2.34, 7.74], "Ge2": [1.09, 11.44, 0.11], "Ge3": [5.47, 3.15, 1.85], "Ge4": [3.83, 7.28, 7.82], "Ge5": [8.11, 8.25, 7.25], "Ge6": [3.83, 7.45, 4.79], "Ge7": [6.72, 4.62, 4.1], "Ge8": [0.98, 6.2, 7.11], "Ge9": [3.81, 0.71, 3.23], "Ge10": [1.48, 1.6, 10.77], "Ge11": [1.47, 12.85, 5.11], "Ge12": [7.43, 9.04, 10.18], "Ge13": [3.12, 9.73, 11.31], "Ge14": [3.67, 4.79, 3.41], "Ge15": [11.74, 3.31, 0.39], "Ge16": [9.01, 2.86, 5.45], "Ge17": [10.55, 12.72, -0.31], "Ge18": [7.4, 6.18, 11.47], "Ge19": [8.37, 11.04, 0.94], "Ge20": [4.8, 7.33, 10.65], "Ge21": [1.98, 1.33, 7.74], "Ge22": [4.63, 1.23, 11.28], "Ge23": [10.37, 5.74, 1.64], "Ge24": [10.98, 8.35, 5.73], "Ge25": [3.99, 10.48, 8.29], "Ge26": [5.05, 0.28, 8.36], "Ge27": [9.55, 2.2, 9.81], "Ge28": [11.16, 3.31, 3.51], "Ge29": [7.72, 5.34, 8.5], "Ge30": [1.89, 3.65, 5.6], "Ge31": [5.19, 11.58, 1.57], "Ge32": [1.78, 9.92, 6.02], "Ge33": [0.87, 13.34, 2.28], "Ge34": [10.55, 4.41, 7.74], "Ge35": [6.94, 7.78, 4.35], "O36": [7.86, 2.24, 9.4], "O37": [2.5, 1.13, 2.12], "O38": [5.7, 6.48, 11.89], "O39": [-1.41, 2.97, 9.07], "O40": [10.24, 8.97, 4.3], "O41": [6.8, 4.12, 2.42], "O42": [7.4, 3.29, 4.96], "O43": [4.49, 12.12, 3.08], "O44": [7.03, 4.07, 7.52], "O45": [4.67, 12.85, 0.51], "O46": [6.0, 2.44, 0.37], "O47": [1.86, 9.96, -0.32], "O48": [9.89, 4.22, 6.12], "O49": [8.22, 7.65, 10.91], "O50": [9.85, 2.27, 4.05], "O51": [0.22, 9.52, 6.7], "O52": [3.33, 0.41, 8.34], "O53": [7.82, 8.27, 2.91], "O54": [1.02, 1.81, 9.09], "O55": [7.39, 8.74, 5.74], "O56": [11.37, 11.22, -0.68], "O57": [2.59, 8.61, 5.21], "O58": [0.21, 3.27, 5.37], "O59": [2.58, 3.56, 4.01], "O60": [3.15, 2.06, 10.89], "O61": [9.46, 5.46, 8.6], "O62": [4.46, 10.11, 1.01], "O63": [5.26, 8.08, 3.99], "O64": [5.27, 11.62, 7.91], "O65": [11.98, 2.78, 2.06], "O66": [4.09, 4.27, 1.8], "O67": [0.99, 0.32, 6.7], "O68": [3.06, 6.42, 3.59], "O69": [5.6, 0.65, 9.97], "O70": [11.61, 5.08, 0.57], "O71": [0.65, 2.89, 11.63], "O72": [2.58, 10.77, 7.31], "O73": [4.51, 8.89, 7.85], "O74": [4.41, 6.71, 6.28], "O75": [2.59, 2.71, 6.87], "O76": [0.31, 13.44, 3.92], "O77": [5.04, 4.74, 4.51], "O78": [6.9, 11.31, 1.81], "O79": [9.74, 2.93, 11.39], "O80": [2.06, 7.32, 7.94], "O81": [3.62, 10.73, 9.97], "O82": [7.93, 9.41, 8.55], "O83": [9.83, 8.08, 7.01], "O84": [5.72, 8.79, 10.31], "O85": [9.55, 10.11, 1.82], "O86": [4.5, 6.4, 9.18], "O87": [2.08, 5.3, 6.12], "O88": [3.26, 7.99, 11.12], "O89": [7.21, 6.86, 7.81], "O90": [7.19, 5.08, 10.13], "O91": [11.65, 13.74, 0.64], "O92": [10.46, 4.89, 3.18], "O93": [1.53, 11.14, 4.8], "O94": [1.25, 11.67, 1.85], "O95": [-2.0, 0.58, 10.39], "O96": [11.81, 6.82, 5.54], "O97": [8.61, 1.74, 6.73], "O98": [5.07, 1.9, 3.04], "O99": [8.75, 5.49, 1.02], "O100": [12.15, 5.08, 7.77], "O101": [1.73, 12.87, -0.7], "O102": [9.11, 12.6, 0.67], "O103": [3.1, 0.61, 4.83], "O104": [7.48, 6.12, 4.56], "O105": [7.74, 10.5, 11.05], "O106": [5.89, 1.41, 7.34], "O107": [10.54, 7.45, 1.95], "Co108": [9.53, 8.63, 2.75]}}, "gap_in_hse06_ev": 5.3, "gap_in_r2scan_ev": 4.03, "levels": [{"charges": "+1/0", "above_valence_edge_in_hse06_ev": 0.28, "below_conduction_edge_in_hse06_ev": 5.02, "above_valence_edge_in_r2scan_ev": -0.01, "notes_on_hse06": ["Here the spin changes on the atoms beside the Co, and hardly on the Co itself."]}, {"charges": "0/−1", "above_valence_edge_in_hse06_ev": 2.47, "below_conduction_edge_in_hse06_ev": 2.83, "above_valence_edge_in_r2scan_ev": 2.25}, {"charges": "−1/−2", "above_valence_edge_in_hse06_ev": 4.89, "below_conduction_edge_in_hse06_ev": 0.41, "above_valence_edge_in_r2scan_ev": 4.28}], "vertical_levels": [{"from_charge": "+1", "to_charge": "0", "above_valence_edge_in_hse06_ev": 1.76, "below_conduction_edge_in_hse06_ev": 3.54}, {"from_charge": "0", "to_charge": "−1", "above_valence_edge_in_hse06_ev": 3.45, "below_conduction_edge_in_hse06_ev": 1.85}, {"from_charge": "−1", "to_charge": "0", "above_valence_edge_in_hse06_ev": 1.54, "below_conduction_edge_in_hse06_ev": 3.76}, {"from_charge": "−1", "to_charge": "−2", "above_valence_edge_in_hse06_ev": 5.93, "below_conduction_edge_in_hse06_ev": -0.63, "notes_on_hse06": ["Here it lies within the conduction band."]}, {"from_charge": "−2", "to_charge": "−1", "above_valence_edge_in_hse06_ev": 3.81, "below_conduction_edge_in_hse06_ev": 1.5}], "u_by_charge_in_hse06_ev": {"−1": 2.42}, "states_in_hse06": [{"charge": "+1", "unpaired_electrons": 4, "carriers": "on or beside the defect", "lowest_of_the_charges_tried_at_fermi_levels": "below 0.28 eV", "formation_energy_in_r2scan_ev": 3.21, "correction_included_in_hse06_ev": 0.28, "bonds_of_the_added_Co": "O at 1.73, O at 1.73, O at 1.74, O at 1.97 Å", "atoms_with_most_spin": [{"atom": "Co108", "spin": 3.27}, {"atom": "O53", "spin": -0.71, "from_the_added_atom_angstrom": 2.0, "bonds": "Ge at 1.84, Co at 1.97 Å"}, {"atom": "O40", "spin": 0.52, "from_the_added_atom_angstrom": 1.7, "bonds": "Co at 1.73, Ge at 1.77 Å"}, {"atom": "O107", "spin": 0.47, "from_the_added_atom_angstrom": 1.7, "bonds": "Co at 1.74, Ge at 1.77 Å"}], "other_minima": [{"uncorrected_energy_over_this_in_hse06_ev": 0.11, "unpaired_electrons": 4}, {"uncorrected_energy_over_this_in_hse06_ev": 0.15, "unpaired_electrons": 4}, {"uncorrected_energy_over_this_in_hse06_ev": 0.4, "unpaired_electrons": 2}, {"uncorrected_energy_over_this_in_hse06_ev": 0.55, "unpaired_electrons": 2}, {"uncorrected_energy_over_this_in_hse06_ev": 0.63, "unpaired_electrons": 2}], "unpaired_electrons_tried_in_either_method": [0, 2, 4], "starts": {"HSE06": 6, "r²SCAN": 17}, "largest_force_ev_per_angstrom": 0.026, "relaxed_positions_of_atoms_that_moved_over_0.15_angstrom": {"Ge8": [1.01, 6.15, 7.25], "Ge24": [11.01, 8.4, 5.97], "Ge35": [6.83, 7.85, 4.5], "O40": [10.21, 8.8, 4.44], "O42": [7.48, 3.46, 4.94], "O57": [2.49, 8.58, 5.32], "O63": [5.18, 8.19, 4.14], "O77": [5.12, 4.93, 4.42], "O80": [2.09, 7.25, 8.07], "O82": [7.78, 9.46, 8.62], "O83": [9.82, 8.31, 7.21], "O84": [5.69, 8.8, 10.48], "O85": [9.35, 10.14, 2.02], "O96": [11.76, 6.85, 5.84], "O100": [12.22, 4.96, 7.85], "O104": [7.53, 6.25, 4.35], "Co108": [9.7, 8.64, 2.79]}}, {"charge": "0", "unpaired_electrons": 5, "carriers": "on or beside the defect", "lowest_of_the_charges_tried_at_fermi_levels": "above 0.28 eV and below 2.47 eV", "formation_energy_in_r2scan_ev": 3.21, "bonds_of_the_added_Co": "O at 1.75, O at 1.77, O at 1.77, O at 1.78 Å", "atoms_with_most_spin": [{"atom": "Co108", "spin": 3.35}, {"atom": "O53", "spin": 0.41, "from_the_added_atom_angstrom": 1.8, "bonds": "Ge at 1.76, Co at 1.77 Å"}, {"atom": "O40", "spin": 0.37, "from_the_added_atom_angstrom": 1.8, "bonds": "Ge at 1.74, Co at 1.75 Å"}, {"atom": "O107", "spin": 0.36, "from_the_added_atom_angstrom": 1.8, "bonds": "Ge at 1.74, Co at 1.78 Å"}], "other_minima": [{"uncorrected_energy_over_this_in_hse06_ev": 0.59, "unpaired_electrons": 3}], "unpaired_electrons_tried_in_either_method": [1, 3, 5], "starts": {"HSE06": 3, "r²SCAN": 15}, "largest_force_ev_per_angstrom": 0.012, "relaxed_positions_of_atoms_that_moved_over_0.15_angstrom": {"O83": [9.84, 8.2, 7.12]}}, {"charge": "−1", "unpaired_electrons": 4, "carriers": "on or beside the defect", "lowest_of_the_charges_tried_at_fermi_levels": "above 2.47 eV and below 4.89 eV", "formation_energy_in_r2scan_ev": 5.46, "correction_included_in_hse06_ev": 0.29, "bonds_of_the_added_Co": "O at 1.82, O at 1.82, O at 1.84, O at 1.86 Å", "atoms_with_most_spin": [{"atom": "Co108", "spin": 3.2}, {"atom": "O85", "spin": 0.19, "from_the_added_atom_angstrom": 1.8, "bonds": "Ge at 1.70, Co at 1.82 Å"}, {"atom": "O107", "spin": 0.18, "from_the_added_atom_angstrom": 1.8, "bonds": "Ge at 1.70, Co at 1.84 Å"}, {"atom": "O53", "spin": 0.17, "from_the_added_atom_angstrom": 1.9, "bonds": "Ge at 1.71, Co at 1.86 Å"}], "other_minima": [{"uncorrected_energy_over_this_in_hse06_ev": 0.54, "unpaired_electrons": 2}], "unpaired_electrons_tried_in_either_method": [0, 2, 4], "starts": {"HSE06": 3, "r²SCAN": 13}, "largest_force_ev_per_angstrom": 0.025, "relaxed_positions_of_atoms_that_moved_over_0.15_angstrom": {"Ge35": [7.0, 7.92, 4.29], "O51": [0.28, 9.49, 6.84], "O78": [6.87, 11.47, 1.78], "O83": [9.84, 8.18, 7.14], "O85": [9.54, 10.34, 1.84], "O96": [11.77, 6.82, 5.73], "O102": [9.03, 12.7, 0.47], "O107": [10.71, 7.49, 1.86], "Co108": [9.65, 8.74, 2.7]}}, {"charge": "−2", "unpaired_electrons": 3, "carriers": "on or beside the defect", "lowest_of_the_charges_tried_at_fermi_levels": "above 4.89 eV", "formation_energy_in_r2scan_ev": 9.74, "correction_included_in_hse06_ev": 1.17, "bonds_of_the_added_Co": "O at 1.92, O at 1.94, O at 1.95, O at 1.99 Å", "atoms_with_most_spin": [{"atom": "Co108", "spin": 2.74}], "unpaired_electrons_tried_in_either_method": [1, 3], "starts": {"HSE06": 1, "r²SCAN": 12}, "largest_force_ev_per_angstrom": 0.039, "relaxed_positions_of_atoms_that_moved_over_0.15_angstrom": {"Ge7": [6.74, 4.81, 4.03], "Ge19": [8.38, 11.21, 0.92], "Ge23": [10.57, 5.9, 1.58], "Ge24": [10.94, 8.44, 5.85], "Ge35": [6.99, 8.05, 4.23], "O36": [7.95, 2.04, 9.33], "O40": [10.24, 9.08, 4.49], "O42": [7.42, 3.53, 4.96], "O50": [9.8, 2.41, 3.97], "O51": [0.28, 9.49, 6.95], "O53": [7.71, 8.67, 2.84], "O57": [2.57, 8.59, 5.37], "O63": [5.22, 8.23, 4.11], "O78": [6.91, 11.67, 1.75], "O80": [2.09, 7.25, 8.07], "O83": [9.82, 8.14, 7.18], "O85": [9.67, 10.57, 1.77], "O88": [3.31, 7.93, 11.27], "O92": [10.65, 4.98, 3.11], "O95": [-1.72, 0.57, 10.29], "O96": [11.76, 6.87, 5.73], "O97": [8.59, 1.79, 6.59], "O99": [8.92, 5.49, 1.0], "O102": [8.97, 12.75, 0.23], "O104": [7.46, 6.33, 4.39], "O105": [7.52, 10.5, 11.12], "O107": [10.81, 7.54, 1.76], "Co108": [9.69, 8.85, 2.67]}}]}